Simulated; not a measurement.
{"formula": "Pd3InSb2", "space_group": "P2_1/m", "property": "Bader charges", "method": {"name": "r²SCAN, with Bader's analysis of the density", "program": "our DFT code", "known_error": "In our tests on over 100 crystals, our DFT code's and VASP's mean charges of an element differed by 0.01 e in the median, and by about 0.3 e at most, in perchlorates, where our DFT code's match a calculation with all the electrons."}, "notes": ["Sites are numbered by element in the order of the structure's list, and are given only where an element's atoms differ by 0.05 e or more.", "A Bader charge is not an oxidation state: in a salt it's usually smaller, and in an alloy it also counts how the atoms share the space.", "Our own script averages the atoms' charges, and gives any maximum of the density on a bond between two like atoms of a non-metal or metalloid to those atoms.", "Electrons between the atoms, as in an electride, count as an atom's unless the density has a maximum there.", "The values leave out spin–orbit coupling."], "caution": "The crystal's structure or ground state is in some doubt; see the notes after the results.", "structure": {"cell": {"a": 6.239, "b": 3.847, "c": 9.966, "beta": 100.35}, "sites": [["Pd", "2e", 0.0894, 0.25, 0.1746], ["Pd", "2e", 0.2785, 0.25, 0.836], ["Pd", "2e", 0.311, 0.25, 0.507], ["In", "2e", 0.5327, 0.25, 0.2969], ["Sb", "2e", 0.7146, 0.25, 0.9588], ["Sb", "2e", 0.9451, 0.25, 0.628]], "relaxed_in": "r²SCAN", "starting_structure": "a calculated one from the Alexandria database"}, "values": {"mean_charges_e": {"Pd": -0.46, "In": 0.68, "Sb": 0.36}, "charges_of_unlike_sites_e": {"Pd1": -0.41, "Pd2": -0.49, "Pd3": -0.49, "Sb1": 0.31, "Sb2": 0.4}, "mean_basin_volumes_Å3": {"Pd": 18.8, "In": 18.1, "Sb": 21.6}}, "ground_state": {"method": "r²SCAN", "program": "our DFT code", "energy_above_hull_meV_per_atom": 58, "magnetic_order": "none"}, "notes_on_the_results": {"notes": ["The remaining notes are on the crystal's structure and ground state.", "The crystal lies 58 meV per atom above another structure of this formula, one from Alexandria in space group Cmcm."]}, "run_times": {"this_property": ["Our DFT code, r²SCAN single point with Bader charges (12 atoms, 396 k-points): 25 s on 16 vCPUs (Intel Xeon)."]}}